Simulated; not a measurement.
{"material": "A free film of α (corundum, R-3c) Al2O3 with (0001) faces, 5 layers of cations thick, at its crystal's own lattice, bare", "series": ["A free film of α (corundum, R-3c) Al2O3 with (0001) faces, at its crystal's own lattice, bare. What changes is the thickness.", "A free film of a compound in the phase α (corundum, R-3c) with (0001) faces, 5 layers of cations thick, at its crystal's own lattice, bare. What changes is the compound."], "method": "Plane-wave PAW DFT in VASP 6.6.1, with static nuclei and a 600 eV cutoff, on a neutral periodic film of Al10O15 with 14 Å of vacuum and a dipole correction. It was cut from the crystal's r²SCAN+rVV10 structure (indexed on a cell of 4.750, 4.750 and 12.963 Å at 90.0°, 90.0° and 120.0°), with a face of 4.750 × 4.750 Å at 60.0°. Energies are on a 3×3 k-mesh. Levels are on a 4×4 one with Γ, which can miss a band's edge, and so are HSE06's energies, as differences from r²SCAN+rVV10's. One-shot HSE06 is HSE06's energy and levels on r²SCAN+rVV10's orbitals, without self-consistency. There is no vibrational energy, substrate or electrode. The learned potential PET-MAD, with an electrostatic term of ours, relaxed 641 arrangements of a face on 3 cuts of the crystal, with the inside held, and then 20 whole films. With its steps, r²SCAN+rVV10 relaxed 1 structure. No larger cell was searched, and no other phase unless the film fell into it. Every atom was free, with no symmetry. The other functionals' values are single points on that structure and on its crystal's. By our own marks, a film keeps its phase if at most a twentieth of its middle layers' bonds break, as few are new, and as vectors they lie within 0.35 Å of the crystal's on average. A bond that moves by over 1.2 Å counts as broken.", "known_errors": ["r²SCAN+rVV10's bare surface energies, as means over Wulff shapes, against 17 measured on oxides, nearly all by calorimetry on powders: 28% off on average (our mark is 25%), and 7 are too large in size; the changes between them are 79% off (mark 50%), and 37 of 49 go the right way. This missed our marks. The measurements disagree too: monoclinic ZrO2 has 3.45 J/m² by its heat of solution (Radha et al., 2009), and 1.93 by that of adsorbing water (Drazin and Castro, 2015).", "r²SCAN+rVV10's shifts of the outer atoms, against 18 from diffraction on TiO2, Al2O3, MgO and ZnO: 64% off on average (our mark is 40%), and 12 are too large in size; 16 of 18 have the right sign. This missed our marks.", "The crystals' ionisation energies in HSE06, one-shot or self-consistent, against 9 from photoemission on oxides and GaN: 7% off on average (our mark is 10%), and 3 are too large in size; the changes between them are 71% off (mark 50%), and 24 of 27 go the right way. This missed our marks.", "A search with twice the effort, from another seed, found a lower form, by over 0.02 J/m², in 0 of 40 bare films that keep their phase. The largest gain was 0.00 J/m², or 0% of their mean surface energy.", "The records give the forms so found, but a film with no such start may have missed as much.", "In PBEsol, Quantum ESPRESSO's energies for each area differ from VASP's by 1.1% on average, in 82 of our bare films.", "On average over the 27 of our bare Al2O3 films that had both, one-shot HSE06 differs from self-consistent HSE06 by 0.2% in the energy for each area, +0.06 eV (+0.8%) in the ionisation energy and -0.01 eV (-0.2%) in the gap."], "thickness_at_the_crystal's_density_nm": 1.08, "r²SCAN+rVV10_phase": "Of the 36 bonds that its middle has as cut, it has broken 0, and it has made 0 new. As vectors they lie 0.05 Å from the crystal's. The coordination there is 5.7. So it keeps its phase.", "energies": {"about": "The film's energy over that of its crystal, for the area of its two faces, so it's their mean.", "surface_energy_J_per_m2": {"r²SCAN+rVV10": 2.153, "r²SCAN": 1.923, "PBEsol": 1.858, "LDA": 2.03, "one-shot HSE06": 1.748, "HSE06": 1.744, "spread_as_percent_of_the_main_value": 19}, "the_compound's_usual_phase": "α (corundum, R-3c)", "the_film's_energy_over_that_phase's_crystal_meV_per_cation": {"r²SCAN+rVV10": 525.0, "r²SCAN": 469.0, "PBEsol": 453.1, "LDA": 495.1, "one-shot HSE06": 426.2, "HSE06": 425.3}}, "r²SCAN+rVV10_stress": {"about": "The film's stress beyond its crystal's, as the mean of its two faces. It's positive where a face would shrink, and x is along the cell's first axis.", "surface_stress_N_per_m": {"xx": -4.42, "yy": -4.42, "xy": 0.0}}, "levels_eV": {"the_top's_vacuum_over_the_bottom's": {"r²SCAN+rVV10": -0.01, "r²SCAN": -0.01, "PBEsol": -0.01, "LDA": -0.01, "HSE06": -0.01}, "about_the_edges": "Against the vacuum beside each face. The film's own edges are its last filled and first empty levels, wherever in the film they lie. The crystal's edges are those of the bulk, placed by the mean potential at the middle layers' cations, so they leave out surface states and confinement.", "the_film's_own_edges": {"r²SCAN+rVV10": {"top": {"ionisation_energy": 6.61, "electron_affinity": 1.28}, "bottom": {"ionisation_energy": 6.62, "electron_affinity": 1.29}, "gap": 5.33}, "one-shot HSE06": {"top": {"ionisation_energy": 7.44, "electron_affinity": 1.23}, "bottom": {"ionisation_energy": 7.45, "electron_affinity": 1.23}, "gap": 6.21}, "HSE06": {"top": {"ionisation_energy": 7.33, "electron_affinity": 1.17}, "bottom": {"ionisation_energy": 7.34, "electron_affinity": 1.18}, "gap": 6.16}}, "the_crystal's_edges": {"r²SCAN+rVV10": {"top": {"ionisation_energy": 6.81, "electron_affinity": -0.38}, "bottom": {"ionisation_energy": 6.81, "electron_affinity": -0.38}, "gap": 7.19}, "one-shot HSE06": {"top": {"ionisation_energy": 7.62, "electron_affinity": -0.52}, "bottom": {"ionisation_energy": 7.62, "electron_affinity": -0.51}, "gap": 8.14}, "HSE06": {"top": {"ionisation_energy": 7.5, "electron_affinity": -0.67}, "bottom": {"ionisation_energy": 7.51, "electron_affinity": -0.66}, "gap": 8.17}}}, "r²SCAN+rVV10_structure": {"about": "Coordinations are Hoppe's effective ones, with their weighted bond lengths. An anion's charge is Bader's, with its hydrogens'. A face's anions are those down to 1.2 Å under its outer layer of cations. As cut, each layer has cations at more than one height, and the spacings are between the layers' mean heights, not between single planes.", "space_group_within_0.05_A": "P321", "its_cut_leaves_two_like_faces": true, "the_crystal": {"coordination": 5.8, "bond_A": 1.899, "bader_charge_e": 2.52, "anions": ["6 O on 4 cations at 1.91 Å, -1.68 e"]}, "layers_of_cations_from_the_top": {"coordination": [4.3, 5.9, 5.7, 5.9, 4.3], "bond_A": [1.798, 1.9, 1.906, 1.9, 1.798], "bader_charge_e": [2.48, 2.52, 2.52, 2.52, 2.48]}, "spacings_between_them_A": [2.243, 2.243], "their_changes_from_the_crystal's_percent": [-20.7, 3.8, 3.8, -20.7], "each_face's_anions_and_any_foreign_ones_inside": {"top": ["3 O on 3 cations at 1.79 Å, -1.65 e"], "bottom": ["3 O on 3 cations at 1.79 Å, -1.65 e"]}, "cell_A": [[4.75, 0.0, 0.0], [2.375, 4.113, 0.0], [0.0, 0.0, 22.9]], "fractional_positions": {"Al": "0.9996 0.9995 0.6952; 0.3329 0.3329 0.6504; 0.6662 0.6662 0.6390; 0.9996 0.9995 0.5569; 0.3329 0.3329 0.5369; 0.6662 0.6662 0.4631; 0.9996 0.9995 0.4431; 0.3329 0.3328 0.3610; 0.6662 0.6662 0.3496; 0.9996 0.9995 0.3048", "O": "0.3582 0.9898 0.6887; 0.6506 0.3581 0.6887; 0.9899 0.6506 0.6887; 0.6441 0.0222 0.5950; 0.3324 0.6440 0.5950; 0.0222 0.3324 0.5950; 0.6928 0.3063 0.5000; 0.9996 0.6927 0.5000; 0.3064 0.9995 0.5000; 0.3551 0.6667 0.4049; 0.9769 0.3550 0.4049; 0.6667 0.9769 0.4049; 0.3485 0.0092 0.3113; 0.6409 0.3485 0.3113; 0.0092 0.6409 0.3113"}}, "run_times": ["a crystal's r²SCAN+rVV10 relaxation in VASP, with steps from PET-MAD (10 atoms): 409 s on 8 vCPUs (AMD EPYC).", "a search of the faces with the learned potential PET-MAD, 4 runs (25 atoms): 72 to 145 s each on 16 vCPUs (AMD EPYC, Intel Xeon).", "a film's r²SCAN+rVV10 relaxation in VASP, with steps from PET-MAD (25 atoms): 200 s on 16 vCPUs (Intel Xeon).", "relaxations with the learned potential PET-MAD (25 atoms): 32 s on 8 vCPUs (AMD EPYC).", "a film's single points in VASP, in r²SCAN+rVV10, r²SCAN, PBEsol and the LDA, with Bader's charges by critic2 (25 atoms): 226 s on 16 vCPUs (AMD EPYC).", "a film's one-shot HSE06 single point in VASP, after one in r²SCAN+rVV10 (25 atoms): 247 s on 16 vCPUs (Intel Xeon).", "a film's HSE06 single point in VASP, after one in r²SCAN+rVV10 (25 atoms): 809 s on 32 vCPUs (Intel Xeon).", "a crystal's single points in VASP, in r²SCAN+rVV10, r²SCAN, PBEsol and the LDA, with Bader's charges by critic2, 2 runs (10 atoms): 139 to 185 s each on 8 vCPUs (AMD EPYC).", "a crystal's one-shot HSE06 single point in VASP, after one in r²SCAN+rVV10 (10 atoms): 135 s on 16 vCPUs (AMD EPYC).", "a crystal's HSE06 single point in VASP, after one in r²SCAN+rVV10, 2 runs (10 atoms): 780 to 968 s each on 32 vCPUs (AMD EPYC).", "a crystal's one-shot HSE06 single point in VASP, after one in r²SCAN+rVV10 (10 atoms): 212 s on 8 vCPUs (AMD EPYC)."]}